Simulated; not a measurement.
{"formula": "Ba3SrSb2O9", "space_group": "P-3m1", "property": "spin–orbit splittings at the band edges", "method": {"name": "r²SCAN with spin–orbit coupling", "program": "dft", "known_error": "In our tests on 11 semiconductors with no atom heavier than tellurium, r²SCAN's split-off energies were typically 5% under the measured ones (in Carrier and Wei, arXiv:cond-mat/0403409), while its gaps are usually too narrow, and its spin splittings have had only one test against measurement (Sakano et al., arXiv:1205.3005)."}, "notes": ["The bands, and so the gap, were made self-consistent with spin–orbit coupling, with no atom moved.", "The crystal has an inversion, which with time reversal keeps every level twofold, so no band's spins are split.", "The remaining notes are on the crystal's structure and ground state.", "The gap in r²SCAN is typically 20 to 30% too narrow, by our tests."], "caution": "The crystal's structure or ground state is in some doubt; see the notes after the results.", "values": {"r²SCAN_gap_without_the_coupling_eV": 1.83, "r²SCAN_gap_with_the_coupling_eV": 1.82, "valence_top_at": "A", "conduction_bottom_at": "Γ", "valence_spin_splitting_meV": 0, "valence_spin_splitting_coefficient_α_eV_Å": 0, "conduction_spin_splitting_meV": 0, "conduction_spin_splitting_coefficient_α_eV_Å": 0}, "structure": {"cell": {"a": 5.961, "c": 7.471}, "sites": [["Ba", "1a", 0, 0, 0], ["Ba", "2d", "1/3", "2/3", 0.3303], ["Sr", "1b", 0, 0, 0.5], ["Sb", "2d", "1/3", "2/3", 0.8395], ["O", "3e", 0.5, 0, 0], ["O", "6i", 0.1775, 0.8225, 0.6974]], "relaxed_in": "r²SCAN", "starting_structure": "a calculated one from the Alexandria database"}, "ground_state": {"method": "r²SCAN", "program": "dft", "energy_above_hull_meV_per_atom": 24, "magnetic_order": "none"}, "notes_on_the_results": {"notes": ["Without the coupling, the valence edge at A has three levels within 39 meV. With it, the second pair of levels there lies 16 meV lower than the first, and the third 49 meV lower. The closest fit to one threefold level has a split-off energy of 23 meV. That doesn't count as a value, since unrelated levels can fit so small an energy by chance.", "Without the coupling, the conduction edge isn't a threefold level that lies clear of the other bands, so it gets no split-off energy.", "The remaining notes are on the crystal's structure and ground state.", "The crystal lies 24 meV per atom above another structure of this formula, a measured one (COD 2104083) in space group P-1."]}, "run_times": {"this_property": ["r²SCAN+SOC single point with band energies (15 atoms, 48 k-points, with a search for the band edges over many further k-points): 10 s on 16 vCPUs (AMD EPYC)."]}}